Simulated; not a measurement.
{"formula": "ZnMn2(PO4)2", "space_group": "C2/c", "property": "Bader charges", "method": {"name": "r²SCAN+U (U = 1.7 eV on Mn), with Bader's analysis of the density", "program": "our DFT code", "known_error": "In our tests on over 100 crystals, our DFT code's and VASP's mean charges of an element differed by 0.01 e in the median, and by about 0.3 e at most, in perchlorates, where our DFT code's match a calculation with all the electrons."}, "notes": ["Sites are numbered by element in the order of the structure's list, and are given only where an element's atoms differ by 0.05 e or more.", "A Bader charge is not an oxidation state: in a salt it's usually smaller, and in an alloy it also counts how the atoms share the space.", "Our own script averages the atoms' charges, and gives any maximum of the density on a bond between two like atoms of a non-metal or metalloid to those atoms.", "The remaining notes are on the crystal's structure and ground state.", "In our tests on oxides of divalent Mn or Ni, the gap in r²SCAN with a U was mostly too narrow, by up to 1.8 eV.", "r²SCAN+U can choose the wrong magnetic order, or give one to a crystal that really has none."], "values": {"mean_charges_e": {"Zn": 1.45, "Mn": 1.58, "P": 3.87, "O": -1.54}, "charges_of_unlike_sites_e": {"Mn1": 1.62, "Mn2": 1.55, "Mn3": 1.58, "O1": -1.56, "O2": -1.56, "O3": -1.55, "O4": -1.58, "O5": -1.53, "O6": -1.54, "O7": -1.5, "O8": -1.54}, "mean_basin_volumes_Å3": {"Zn": 9.9, "Mn": 10.9, "P": 2.8, "O": 14.2}}, "structure": {"cell": {"a": 15.92, "b": 4.918, "c": 17.08, "beta": 115.59}, "sites": [["Zn", "8f", 0.2374, 0.066, 0.1666], ["Mn", "4a", 0, 0, 0], ["Mn", "4e", 0, 0.6912, 0.25], ["Mn", "8f", 0.1358, 0.4272, 0.9631], ["P", "8f", 0.1013, 0.4717, 0.6329], ["P", "8f", 0.1565, 0.052, 0.3773], ["O", "8f", 0.0123, 0.4754, 0.6471], ["O", "8f", 0.0788, 0.35, 0.0519], ["O", "8f", 0.1049, 0.0387, 0.7839], ["O", "8f", 0.1019, -0.0084, 0.9326], ["O", "8f", 0.1221, 0.1799, 0.6124], ["O", "8f", 0.1838, 0.3568, 0.3841], ["O", "8f", 0.1872, 0.4094, 0.2104], ["O", "8f", 0.2446, 0.1313, 0.9186]], "relaxed_in": "r²SCAN+U (U = 1.7 eV on Mn)", "starting_structure": "a calculated one from the Materials Project"}, "ground_state": {"method": "r²SCAN+U", "program": "our DFT code", "energy_above_hull_meV_per_atom": 42, "magnetic_order": "antiferromagnetic"}, "run_times": {"this_property": ["Our DFT code, r²SCAN+U single point with Bader charges (104 atoms, 50 k-points, spin-polarised): 9.6 min on 32 vCPUs (Intel Xeon)."]}}